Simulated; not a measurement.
{"formula": "CaLaAgTe3", "space_group": "P2_1/m", "property": "point defect", "of": {"defect": "Te vacancy", "site": ["Te", "2e", 0.7459, 0.25, 0.9963]}, "method": {"name": "r²SCAN+rVV10 supercell at one k-point, searched from several starting structures in PBEsol, corrected for its size, and set against HSE06's band edges", "program": "VASP 6.6.1, with our DFT code for the band edges and the permittivity, and pydefect 0.10.1 for the correction", "known_error": "Seven anion vacancies' levels were 0.6 eV from measured ones on average; formation energies were 0.5 eV off for Schottky and Frenkel pairs, nearly all in halides, and a like calculation of neutral oxygen vacancies was 0.8 eV off."}, "notes": ["The remaining notes are on the crystal's structure and ground state.", "r²SCAN+rVV10 puts Cu's and Ag's filled d levels too high, so such a compound's gap is typically 0.6 to 1.1 eV too narrow, and can close.", "With spin–orbit coupling a gap in r²SCAN+rVV10 is usually too narrow, so it needn't be nearer the real one than the gap without."], "caution": "Some of these results are doubtful; see the notes after them.", "values": {"host_band_gap_eV": 1.25, "stable_charges": [2, 1, 0], "further_charges_may_be_stable": true, "transition_levels": [{"charges": "+2/+1", "above_valence_band_eV": 0.46, "below_conduction_band_eV": 0.79}, {"charges": "+1/0", "above_valence_band_eV": 0.54, "below_conduction_band_eV": 0.71}], "formation_energy_with_fermi_level_at_valence_band_top_eV": {"+2": 1.37, "+1": 1.83, "0": 2.37}, "formation_energy_with_fermi_level_in_mid_gap_eV": 2.37, "growth_for_these_energies": {"favours_the_defect": "most", "chemical_potentials_from_elements_at_0_K_eV": {"Te": -0.35}, "in_equilibrium_with": ["the phases into which the crystal would decompose, in its place", "solid LaTe₂ from the Materials Project", "solid La₆Te₁₁ from our own calculations"]}, "opposite_growth": {"chemical_potentials_from_elements_at_0_K_eV": {"Te": -0.24}, "in_equilibrium_with": ["the phases into which the crystal would decompose, in its place", "elemental Ag", "solid Ag₂Te from the Materials Project"], "adds_to_formation_energy_eV": 0.11}, "unpaired_electrons": {"+2": 0, "+1": 1, "0": 0}, "capture_of_a_carrier": {"charge_before": 1, "captures": "electron", "zero_phonon_line_eV": 0.71, "relaxation_energy_eV": 0.4, "mean_phonon_energy_meV": 12, "huang_rhys_factor": 33.4, "classical_barrier_to_nonradiative_capture_eV": 0.06, "emission_peak_if_radiative_eV": null, "emission_width_at_300_K_eV": null}}, "structure": {"cell": {"a": 8.944, "b": 4.37, "c": 9.805, "beta": 102.97}, "sites": [["Ag", "2e", 0.0803, 0.25, 0.0794], ["Ca", "2e", 0.6685, 0.25, 0.6651], ["La", "2e", 0.1865, 0.25, 0.7419], ["Te", "2e", 0.0867, 0.25, 0.3697], ["Te", "2e", 0.5815, 0.25, 0.3374], ["Te", "2e", 0.7459, 0.25, 0.9963]], "relaxed_in": "r²SCAN+rVV10", "starting_structure": "a calculated one from the Alexandria database"}, "ground_state": {"method": "r²SCAN+rVV10", "program": "our DFT code", "energy_above_hull_meV_per_atom": 21, "magnetic_order": "none"}, "notes_on_the_results": {"notes": ["Charges from +2 to 0 were calculated, in a supercell of 48 atoms whose images lie 11.7 Å apart. There, at one mean-value k-point, away from Γ, VASP relaxed eight defect structures with PBEsol, and then, with r²SCAN+rVV10, the best at each charge that the defect held. A relaxation stops, often at its first step in the second functional, once it is predicted to gain under 4 meV more in the first or 8 meV in the second, and that gain is counted. One that runs out of steps may have up to 50 meV left. The size correction (after Kumagai and Oba) uses a static permittivity of 12.6 to 17.5 by axis. Of three sites it is on the one that is lowest at a charge of +2, by 0.02 and 0.29 eV in PBEsol. Its other charges were started only there, and on another site its levels may differ.", "Aligned by the mean electrostatic potential, HSE06's valence-band top lies 0.23 eV below r²SCAN+rVV10's, and its conduction-band bottom 0.07 eV above r²SCAN+rVV10's, whose gap is 0.95 eV with the supercell's settings. These values leave out spin–orbit coupling, which narrows the ground state's gap by 0.20 eV. Unless it is said below, a deep level stays put while those edges move, so its depth changes by that edge's shift.", "At a charge of +2, its 3 nearest Ag (at first 2.87 to 2.92 Å away) move about 0.2 Å outwards, its nearest Ca (at first 3.16 Å away) moves about 0.2 Å outwards, and its 2 nearest La (at first 3.32 Å away) move about 0.3 Å outwards. At a charge of +1, with one unpaired electron and 62% of the atoms' spin on three Ag, two Te and two La, its 3 nearest Ag (at first 2.87 to 2.92 Å away) move by up to 0.1 Å outwards and 0.2 Å inwards, its nearest Ca (at first 3.16 Å away) moves about 0.05 Å outwards, and its 2 nearest La (at first 3.32 Å away) move about 0.15 Å outwards. At a charge of 0, its 3 nearest Ag (at first 2.87 to 2.92 Å away) move about 0.2 Å inwards, its nearest Ca (at first 3.16 Å away) moves about 0.1 Å inwards, and its 2 nearest La (at first 3.32 Å away) move about 0.05 Å outwards.", "These energies put the crystal 21 meV per atom above its competing phases of other formulas, which is within the functional's error, so it is taken as level with them, which narrows the chemical potentials' range or fixes them.", "At a charge of +1 the defect can capture an electron from the conduction-band bottom, which frees 0.71 eV. The atoms then move, by 5.3 amu^½ Å in mass-weighted distance, and give 0.40 eV to phonons, so the emission peaks at 0.31 eV. Of that relaxation, 0.09 eV is the correction for the cell's size, mostly for the ions' polarisation beyond it. The motion and its forces are only those within the cell. By the forces that set off that motion, the phonons' mean energy is 12 meV, and so the Huang–Rhys factor is 33. That makes the band 0.16 eV wide at half its height in the cold, and 0.34 eV at 300 K. The two states' parabolas cross 0.06 eV up, which is the classical barrier to capture without light. Any error in HSE06's gap passes into these energies. Stiff modes rule the phonons' mean energy, so the Huang–Rhys factor is a lower bound. By these energies so much of what the capture frees goes to phonons that it would hardly give light, so its peak and width are only for information. In our tests in GaN, this method's emission peaks were 0.15 to 0.9 eV too low.", "Much of the conduction-band bottom lies on La, whose 4f levels r²SCAN+rVV10 misplaces, so the defect's levels are less sure than usual. No run was made at a negative charge, since the search stops where PBEsol shows no level of the defect's own for more electrons, so such a state isn't ruled out.", "The charge +1 is stable by only 0.04 eV, which is within this method's error, so it may not be stable at all."]}, "run_times": {"this_property": ["Our DFT code, r²SCAN single point, 2 runs (12 atoms): 14 s (24 k-points) and 23 s (100 k-points) on 4 vCPUs (AMD EPYC).", "Our DFT code, r²SCAN single point with band energies, 2 runs (12 atoms, 72 k-points): 11 s (bands at 33 k-points) and 19 s (bands at 124 k-points) on 16 vCPUs (AMD EPYC).", "Our DFT code, r²SCAN single point with band energies, 2 runs (12 atoms): 15 s (48 k-points, bands at 4 k-points) and 20 s (72 k-points, bands at 22 k-points) on 4 vCPUs.", "Our DFT code, HSE06 single point with band energies (12 atoms, 48 k-points, bands at 3 k-points): 2.3 min on 32 vCPUs (Intel Xeon).", "Our DFT code, HSE06 single point (12 atoms, 48 k-points): 97 s on 32 vCPUs (Intel Xeon).", "Our DFT code, r²SCAN DFPT Γ-point phonons, permittivity and Born charges with their ground state (12 atoms, 72 k-points, further k-points of its own for the field's response): 1.9 min on 16 vCPUs (AMD EPYC).", "pydefect, finite-size charge corrections, 9 runs: 2 to 4 s each on 4 vCPUs, summing to 25 s.", "Its runs, timed or not, include those on the perfect crystal, and any on an element, but not those behind its hull of competing phases."]}}